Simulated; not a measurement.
{"formula": "Tl5Hg2I4Br5", "space_group": "I4/mcm", "property": "orbital make-up of the electronic states", "method": {"name": "r²SCAN+rVV10, with Löwdin's projections of the states", "program": "our DFT code", "known_error": "In our tests on 61 crystals, our DFT code and VASP agreed within 0.05 eV on a centre and 1 point on a share nine times in ten, but another choice of orbitals often changes a share by 10 to 60% of itself, and typically moves a centre by 0.1 eV, or by 0.3 for an early metal's d and 0.7 for a metal's p."}, "notes": ["Our DFT code projects the states on free atoms' orbitals, made orthogonal by Löwdin's method, and our own script averages over energy, so counts and shares are approximate.", "A shell's centre is the mean energy of the middle 80% of its filled states, over all its element's atoms, and its marks are the means around their 10% and 90% points. Its count includes its share of the bonds, so a formally empty shell has one too.", "Energies are from the valence-band top, and states are counted down to −17 eV. A shell may have gaps between its marks, so its centre is a mean and needn't be a level. Weight in a distant band can pull a mark far out, and the centre too.", "The shares of the highest filled and the lowest empty state are means over any states that are degenerate with them. Those within 0.3 eV can differ, since a flatter band nearby can outweigh that state.", "These states are calculated without spin–orbit coupling, which would split Br 4p, Hg 5d, I 5p and Tl 6p.", "The remaining notes are on the crystal's structure and ground state.", "Without spin–orbit coupling, the gap in r²SCAN+rVV10 of a halide of Tl or Pb is typically about 10% too narrow.", "With spin–orbit coupling a gap in r²SCAN+rVV10 is usually too narrow, so it needn't be nearer the real one than the gap without."], "caution": "Some of these results are doubtful; see the notes after them.", "values": {"filled_shells": {"Tl 6s": {"electrons_per_atom": 1.9, "centre_eV": -3.64, "lower_mark_eV": -5.0, "upper_mark_eV": -0.5}, "Tl 6p": {"electrons_per_atom": 0.9, "centre_eV": null, "lower_mark_eV": null, "upper_mark_eV": -1.1}, "Hg 5d": {"electrons_per_atom": 10.0, "centre_eV": -6.09, "lower_mark_eV": -6.2, "upper_mark_eV": -5.1}, "I 5p": {"electrons_per_atom": 5.3, "centre_eV": -1.27, "lower_mark_eV": -3.7, "upper_mark_eV": -0.4}, "Br 4p": {"electrons_per_atom": 5.4, "centre_eV": -1.77, "lower_mark_eV": -4.1, "upper_mark_eV": -0.6}}, "shares_within_0.3_eV_of_the_valence_band_top_percent": {"Br 4p": 39, "I 5p": 37, "Tl 6s": 20, "Tl 6p": 1, "Hg 5d": 1, "the rest": 1}, "shares_within_0.3_eV_of_the_conduction_band_bottom_percent": {"I 5p": 25, "Tl 6p": 14, "Br 4p": 11, "Tl 6s": 1, "the rest": 50}, "shares_of_the_highest_filled_state_percent": {"I 5p": 54, "Tl 6s": 32, "Br 4p": 13, "Hg 5d": 1}, "shares_of_the_lowest_empty_state_percent": {"I 5p": 19, "Tl 6p": 18, "Br 4p": 13, "the rest": 49}}, "structure": {"cell": {"a": 8.524, "c": 30.334}, "sites": [["Tl", "4a", 0, 0, 0.25], ["Tl", "8f", 0, 0, 0.1084], ["Tl", "8h", 0.148, 0.648, 0], ["Hg", "8g", 0, 0.5, 0.1408], ["I", "16l", 0.1927, 0.6927, 0.1891], ["Br", "4c", 0, 0, 0], ["Br", "16l", 0.1583, 0.6583, 0.425]], "relaxed_in": "r²SCAN+rVV10", "starting_structure": "a measured one from the Crystallography Open Database"}, "ground_state": {"method": "r²SCAN+rVV10", "program": "our DFT code", "energy_above_hull_meV_per_atom": 0, "magnetic_order": "none"}, "notes_on_the_results": {"notes": ["Part of Tl 6p lies far down, among the s bands, which pull its lower mark down to −13.7 eV, and can pull its centre too, which comes out at −4.04 eV, so neither is given as a value.", "The rest of the states lies in shells that aren't named, such as most elements' outer s, or in no orbital, as between the atoms. At the conduction-band bottom it is so large that the named shells are a poor description. Most metals' empty p shells aren't projected on, so their neighbours' counts and shares take in part of that weight.", "The remaining notes are on the crystal's structure and ground state.", "The ground state's band edges weren't searched for again with spin–orbit coupling, so its gap with that may be too wide."]}, "run_times": {"this_property": ["Our DFT code, r²SCAN+rVV10 single point with density of states (32 atoms, 3×3×3 k-mesh, 7×7×7 k-mesh for the density of states): 2.4 min on 16 vCPUs (AMD EPYC)."]}}